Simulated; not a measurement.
{"formula": "Ag2SeS3", "space_group": "Cc", "property": "Bader charges", "method": {"name": "r²SCAN, with Bader's analysis of the density", "program": "our DFT code", "known_error": "In our tests on over 100 crystals, our DFT code's and VASP's mean charges of an element differed by 0.01 e in the median, and by about 0.3 e at most, in perchlorates, where our DFT code's match a calculation with all the electrons."}, "notes": ["A Bader charge is not an oxidation state: in a salt it's usually smaller, and in an alloy it also counts how the atoms share the space.", "Our own script averages the atoms' charges, and gives any maximum of the density on a bond between two like atoms of a non-metal or metalloid to those atoms.", "The remaining notes are on the crystal's structure and ground state.", "r²SCAN puts Cu's and Ag's filled d levels too high, so such a compound's gap is typically 0.6 to 1.1 eV too narrow, and can close."], "structure": {"cell": {"a": 6.632, "b": 11.277, "c": 7.858, "beta": 113.17}, "sites": [["Ag", "4a", 0, 0.0313, 0], ["Ag", "4a", 0.0461, 0.3007, 0.5504], ["Se", "4a", 0.0262, 0.36, 0.0594], ["S", "4a", 0.3929, 0.3785, 0.1849], ["S", "4a", 0.4215, 0.0173, 0.1646], ["S", "4a", 0.4692, 0.2845, 0.7267]], "relaxed_in": "r²SCAN", "starting_structure": "a calculated one from the Alexandria database"}, "values": {"mean_charges_e": {"Ag": 0.45, "Se": 0.61, "S": -0.51}, "mean_basin_volumes_Å3": {"Ag": 21.3, "Se": 20.0, "S": 24.1}}, "ground_state": {"method": "r²SCAN", "program": "our DFT code", "energy_above_hull_meV_per_atom": 71, "magnetic_order": "none"}, "run_times": {"this_property": ["Our DFT code, r²SCAN single point with Bader charges (12 atoms, 180 k-points): 15 s on 16 vCPUs (AMD EPYC)."]}}